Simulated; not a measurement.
{"series": "In on Zn in Zn₂SnO₄", "what_changes": "the dopant's concentration, and with it the shape of its ordered array", "about": "These values are gathered from the members' own records, and the series may have further members that aren't given here. A pair of members is compared in the methods that have both. The methods disagree on it if two put it in opposite orders, each by more than any stated margin, and it's otherwise too close to tell if one is within that margin. Signs are counted likewise. A percentage is null where the mean size is within the margin. Agreement between methods doesn't show that they're right.", "quantities": [{"quantity": "free electrons for each dopant, with holes negative", "methods_and_checks": ["Plane-wave PAW calculations in VASP 6.6.1 (our patched build) of ordered supercells with the undoped lattice, on r²SCAN's structures (with rVV10 in a layered host), with no spin–orbit coupling. Our own script unfolds their bands onto the host's."], "members": [{"member": "3.12% of the Zn sites (7.7×10²⁰ cm⁻³)", "note": "It takes the site Zn 4a, beside 6 O. Another site or form lies close, and the other methods might prefer it.", "r²SCAN": 1.0, "TASK": 1.0, "LAK": 1.0}, {"member": "6.25% of the Zn sites (1.5×10²¹ cm⁻³)", "note": "It takes the site Zn 4a, beside 6 O. Another site or form lies close, and the other methods might prefer it.", "HSE06": 1.0, "r²SCAN": 1.0, "TASK": 1.0, "LAK": 1.0}, {"member": "12.5% of the Zn sites (3.1×10²¹ cm⁻³)", "note": "It takes the site Zn 4c, beside 4 O. Another site or form lies close, and the other methods might prefer it. In HSE06, r²SCAN, TASK and LAK its effect on the Fermi level is uncertain.", "HSE06": 1.0, "r²SCAN": 1.0, "TASK": 1.0, "LAK": 1.0}], "agreement": {"margin": 0.15, "all methods": {"on_each_member's_sign": {"agree": 3, "disagree": 0}, "on_each_pair's_order": {"agree": 0, "disagree": 0, "too_close_to_tell": 3}}, "TASK against r²SCAN": {"on_each_member's_sign": {"agree": 3, "disagree": 0}, "on_each_pair's_order": {"agree": 0, "disagree": 0, "too_close_to_tell": 3}, "mean_difference": 0.0, "mean_absolute_difference_as_percent_of_the_mean_size": 0.0, "mean_absolute_difference_in_changes_between_members_as_percent_of_their_mean_size": null}, "LAK against r²SCAN": {"on_each_member's_sign": {"agree": 3, "disagree": 0}, "on_each_pair's_order": {"agree": 0, "disagree": 0, "too_close_to_tell": 3}, "mean_difference": 0.0, "mean_absolute_difference_as_percent_of_the_mean_size": 0.0, "mean_absolute_difference_in_changes_between_members_as_percent_of_their_mean_size": null}, "HSE06 against r²SCAN": {"on_each_member's_sign": {"agree": 2, "disagree": 0}, "on_each_pair's_order": {"agree": 0, "disagree": 0, "too_close_to_tell": 1}, "mean_difference": 0.0, "mean_absolute_difference_as_percent_of_the_mean_size": 0.0, "mean_absolute_difference_in_changes_between_members_as_percent_of_their_mean_size": null}}}, {"quantity": "the change in the gap between the host's band edges, at the undoped lattice, in eV", "methods_and_checks": ["Plane-wave PAW calculations in VASP 6.6.1 (our patched build) of ordered supercells with the undoped lattice, on r²SCAN's structures (with rVV10 in a layered host), with no spin–orbit coupling. Our own script unfolds their bands onto the host's. None of these functionals has the carriers' dynamical screening, which narrows a real doped crystal's gap, and only the hybrid has part of their exchange. The gap's narrowing by carriers missed our check: for Si in β-Ga₂O₃ and Zn in GaAs, HSE06 gave only about 12% of that inferred from measurements, and the meta-GGAs about 5%. It missed our check on the differences between one host's dopants. The array's shape matters. For 147 dopants in two shapes of cell, scaled to one concentration, r²SCAN's change of gap differed by a median of 0.012 eV (28% of it), and for one in ten by over 0.04 eV, or more than its own size. The edges are the host's own, at 0.56 of the way from Γ to Z and at Γ, and each is the mean of any states that the dopant splits, at one k-point of the cell. Its own states, a split-off one or another valley may lie further into the gap."], "members": [{"member": "3.12% of the Zn sites (7.7×10²⁰ cm⁻³)", "note": "It takes the site Zn 4a, beside 6 O. Another site or form lies close, and the other methods might prefer it.", "r²SCAN": -0.046, "TASK": -0.07, "LAK": -0.042}, {"member": "6.25% of the Zn sites (1.5×10²¹ cm⁻³)", "note": "It takes the site Zn 4a, beside 6 O. Another site or form lies close, and the other methods might prefer it.", "HSE06": -0.204, "r²SCAN": -0.058, "TASK": -0.101, "LAK": -0.049}, {"member": "12.5% of the Zn sites (3.1×10²¹ cm⁻³)", "note": "It takes the site Zn 4c, beside 4 O. Another site or form lies close, and the other methods might prefer it. In HSE06, r²SCAN, TASK and LAK its effect on the Fermi level is uncertain.", "HSE06": -0.541, "r²SCAN": -0.287, "TASK": -0.383, "LAK": -0.271}], "agreement": {"margin": 0.01, "all methods": {"on_each_member's_sign": {"agree": 3, "disagree": 0}, "on_each_pair's_order": {"agree": 2, "disagree": 0, "too_close_to_tell": 1}}, "TASK against r²SCAN": {"on_each_member's_sign": {"agree": 3, "disagree": 0}, "on_each_pair's_order": {"agree": 3, "disagree": 0}, "mean_difference": -0.0543, "mean_absolute_difference_as_percent_of_the_mean_size": 41.7, "mean_absolute_difference_in_changes_between_members_as_percent_of_their_mean_size": 29.9}, "LAK against r²SCAN": {"on_each_member's_sign": {"agree": 3, "disagree": 0}, "on_each_pair's_order": {"agree": 2, "disagree": 0, "too_close_to_tell": 1}, "mean_difference": 0.00967, "mean_absolute_difference_as_percent_of_the_mean_size": 7.4, "mean_absolute_difference_in_changes_between_members_as_percent_of_their_mean_size": 5.0}, "HSE06 against r²SCAN": {"on_each_member's_sign": {"agree": 2, "disagree": 0}, "on_each_pair's_order": {"agree": 1, "disagree": 0}, "mean_difference": -0.2, "mean_absolute_difference_as_percent_of_the_mean_size": 115.9, "mean_absolute_difference_in_changes_between_members_as_percent_of_their_mean_size": 47.2}}}, {"quantity": "the change in the gap once the lattice is free, in eV", "methods_and_checks": ["Plane-wave PAW calculations in VASP 6.6.1 (our patched build) of ordered supercells with the undoped lattice, on r²SCAN's structures (with rVV10 in a layered host), with no spin–orbit coupling. Our own script unfolds their bands onto the host's. None of these functionals has the carriers' dynamical screening, which narrows a real doped crystal's gap, and only the hybrid has part of their exchange. The gap's narrowing by carriers missed our check: for Si in β-Ga₂O₃ and Zn in GaAs, HSE06 gave only about 12% of that inferred from measurements, and the meta-GGAs about 5%. It missed our check on the differences between one host's dopants. The array's shape matters. For 147 dopants in two shapes of cell, scaled to one concentration, r²SCAN's change of gap differed by a median of 0.012 eV (28% of it), and for one in ten by over 0.04 eV, or more than its own size. The edges are the host's own, at 0.56 of the way from Γ to Z and at Γ, and each is the mean of any states that the dopant splits, at one k-point of the cell. Its own states, a split-off one or another valley may lie further into the gap. To that is added the undoped host's change of gap, in r²SCAN, under the strain that would free the doped cell."], "members": [{"member": "3.12% of the Zn sites (7.7×10²⁰ cm⁻³)", "note": "It takes the site Zn 4a, beside 6 O. Another site or form lies close, and the other methods might prefer it.", "r²SCAN": -0.084, "TASK": -0.108, "LAK": -0.08}, {"member": "6.25% of the Zn sites (1.5×10²¹ cm⁻³)", "note": "It takes the site Zn 4a, beside 6 O. Another site or form lies close, and the other methods might prefer it.", "HSE06": -0.281, "r²SCAN": -0.135, "TASK": -0.178, "LAK": -0.126}, {"member": "12.5% of the Zn sites (3.1×10²¹ cm⁻³)", "note": "It takes the site Zn 4c, beside 4 O. Another site or form lies close, and the other methods might prefer it. In HSE06, r²SCAN, TASK and LAK its effect on the Fermi level is uncertain.", "HSE06": -0.681, "r²SCAN": -0.428, "TASK": -0.524, "LAK": -0.412}], "agreement": {"margin": 0.01, "all methods": {"on_each_member's_sign": {"agree": 3, "disagree": 0}, "on_each_pair's_order": {"agree": 3, "disagree": 0}}, "TASK against r²SCAN": {"on_each_member's_sign": {"agree": 3, "disagree": 0}, "on_each_pair's_order": {"agree": 3, "disagree": 0}, "mean_difference": -0.0543, "mean_absolute_difference_as_percent_of_the_mean_size": 25.2, "mean_absolute_difference_in_changes_between_members_as_percent_of_their_mean_size": 20.9}, "LAK against r²SCAN": {"on_each_member's_sign": {"agree": 3, "disagree": 0}, "on_each_pair's_order": {"agree": 3, "disagree": 0}, "mean_difference": 0.00967, "mean_absolute_difference_as_percent_of_the_mean_size": 4.5, "mean_absolute_difference_in_changes_between_members_as_percent_of_their_mean_size": 3.5}, "HSE06 against r²SCAN": {"on_each_member's_sign": {"agree": 2, "disagree": 0}, "on_each_pair's_order": {"agree": 1, "disagree": 0}, "mean_difference": -0.2, "mean_absolute_difference_as_percent_of_the_mean_size": 70.9, "mean_absolute_difference_in_changes_between_members_as_percent_of_their_mean_size": 36.5}}}, {"quantity": "the Fermi level's depth into the conduction band, in eV", "methods_and_checks": ["Plane-wave PAW calculations in VASP 6.6.1 (our patched build) of ordered supercells with the undoped lattice, on r²SCAN's structures (with rVV10 in a layered host), with no spin–orbit coupling. Our own script unfolds their bands onto the host's. The rise of the absorption edge, or of the Fermi level over the valence edge, missed our check: for 10 donors in oxides and GaN, HSE06's was always above the measured one, by a median of 0.24 eV, or 82%, and the meta-GGAs' by 0.23 to 0.29 eV. It had the right order in 39 of the 41 pairs of one lab's samples that differ by over 0.05 eV. Between two shapes of cell, for 120 donors and acceptors in r²SCAN, the dopant's effect on the Fermi level differed by a median of 0.006 eV (2% of its depth), and for one in ten by over 0.04 eV (9%). Its effect on the mass differed by under 4% of the mass for nine in ten."], "members": [{"member": "3.12% of the Zn sites (7.7×10²⁰ cm⁻³)", "note": "It takes the site Zn 4a, beside 6 O. Another site or form lies close, and the other methods might prefer it.", "r²SCAN": 0.966, "TASK": 0.888, "LAK": 0.944}, {"member": "6.25% of the Zn sites (1.5×10²¹ cm⁻³)", "note": "It takes the site Zn 4a, beside 6 O. Another site or form lies close, and the other methods might prefer it.", "HSE06": 1.435, "r²SCAN": 1.386, "TASK": 1.296, "LAK": 1.363}, {"member": "12.5% of the Zn sites (3.1×10²¹ cm⁻³)", "note": "It takes the site Zn 4c, beside 4 O. Another site or form lies close, and the other methods might prefer it. In HSE06, r²SCAN, TASK and LAK its effect on the Fermi level is uncertain.", "HSE06": 2.019, "r²SCAN": 1.899, "TASK": 1.812, "LAK": 1.87}], "agreement": {"margin": 0.03, "all methods": {"on_each_member's_sign": {"agree": 3, "disagree": 0}, "on_each_pair's_order": {"agree": 3, "disagree": 0}}, "TASK against r²SCAN": {"on_each_member's_sign": {"agree": 3, "disagree": 0}, "on_each_pair's_order": {"agree": 3, "disagree": 0}, "mean_difference": -0.085, "mean_absolute_difference_as_percent_of_the_mean_size": 6.0, "mean_absolute_difference_in_changes_between_members_as_percent_of_their_mean_size": 1.3}, "LAK against r²SCAN": {"on_each_member's_sign": {"agree": 3, "disagree": 0}, "on_each_pair's_order": {"agree": 3, "disagree": 0}, "mean_difference": -0.0247, "mean_absolute_difference_as_percent_of_the_mean_size": 1.7, "mean_absolute_difference_in_changes_between_members_as_percent_of_their_mean_size": 0.8}, "HSE06 against r²SCAN": {"on_each_member's_sign": {"agree": 2, "disagree": 0}, "on_each_pair's_order": {"agree": 1, "disagree": 0}, "mean_difference": 0.0845, "mean_absolute_difference_as_percent_of_the_mean_size": 5.1, "mean_absolute_difference_in_changes_between_members_as_percent_of_their_mean_size": 13.8}}}, {"quantity": "the electrons' optical mass, in free electron masses", "methods_and_checks": ["Plane-wave PAW calculations in VASP 6.6.1 (our patched build) of ordered supercells with the undoped lattice, on r²SCAN's structures (with rVV10 in a layered host), with no spin–orbit coupling. Our own script unfolds their bands onto the host's. The masses missed our check against measured plasma energies: for 10 pairs of host and dopant, HSE06's median error was 32%, and the meta-GGAs' 19 to 34%. In HSE06, Mo in In₂O₃ got no mass, and counts as a miss. P in Ge was within 1%, Sn in In₂O₃ about 10% too light, C in GaAs 45% too heavy, and Nb in SrTiO₃ 65% too light. Two labs' masses for Al in ZnO themselves differ by a factor of 1.8. Between two shapes of cell, for 120 donors and acceptors in r²SCAN, the dopant's effect on the Fermi level differed by a median of 0.006 eV (2% of its depth), and for one in ten by over 0.04 eV (9%). Its effect on the mass differed by under 4% of the mass for nine in ten."], "members": [{"member": "3.12% of the Zn sites (7.7×10²⁰ cm⁻³)", "note": "It takes the site Zn 4a, beside 6 O. Another site or form lies close, and the other methods might prefer it.", "r²SCAN": 0.398, "TASK": 0.414, "LAK": 0.399}, {"member": "6.25% of the Zn sites (1.5×10²¹ cm⁻³)", "note": "It takes the site Zn 4a, beside 6 O. Another site or form lies close, and the other methods might prefer it.", "HSE06": 0.437, "r²SCAN": 0.466, "TASK": 0.478, "LAK": 0.462}, {"member": "12.5% of the Zn sites (3.1×10²¹ cm⁻³)", "note": "It takes the site Zn 4c, beside 4 O. Another site or form lies close, and the other methods might prefer it. In HSE06, r²SCAN, TASK and LAK its effect on the Fermi level is uncertain.", "HSE06": 0.528, "r²SCAN": 0.579, "TASK": 0.589, "LAK": 0.568}], "agreement": {"margin": 0.04, "all methods": {"on_each_member's_sign": {"agree": 3, "disagree": 0}, "on_each_pair's_order": {"agree": 3, "disagree": 0}}, "TASK against r²SCAN": {"on_each_member's_sign": {"agree": 3, "disagree": 0}, "on_each_pair's_order": {"agree": 3, "disagree": 0}, "mean_difference": 0.0127, "mean_absolute_difference_as_percent_of_the_mean_size": 2.6, "mean_absolute_difference_in_changes_between_members_as_percent_of_their_mean_size": 3.3}, "LAK against r²SCAN": {"on_each_member's_sign": {"agree": 3, "disagree": 0}, "on_each_pair's_order": {"agree": 3, "disagree": 0}, "mean_difference": -0.00467, "mean_absolute_difference_as_percent_of_the_mean_size": 1.1, "mean_absolute_difference_in_changes_between_members_as_percent_of_their_mean_size": 6.6}, "HSE06 against r²SCAN": {"on_each_member's_sign": {"agree": 2, "disagree": 0}, "on_each_pair's_order": {"agree": 1, "disagree": 0}, "mean_difference": -0.04, "mean_absolute_difference_as_percent_of_the_mean_size": 7.7, "mean_absolute_difference_in_changes_between_members_as_percent_of_their_mean_size": 19.5}}}, {"quantity": "the electrons' optical mass over that of the undoped host's rigid bands with as many, less one, in %", "methods_and_checks": ["Plane-wave PAW calculations in VASP 6.6.1 (our patched build) of ordered supercells with the undoped lattice, on r²SCAN's structures (with rVV10 in a layered host), with no spin–orbit coupling. Our own script unfolds their bands onto the host's. Between two shapes of cell, for 120 donors and acceptors in r²SCAN, the dopant's effect on the Fermi level differed by a median of 0.006 eV (2% of its depth), and for one in ten by over 0.04 eV (9%). Its effect on the mass differed by under 4% of the mass for nine in ten."], "members": [{"member": "3.12% of the Zn sites (7.7×10²⁰ cm⁻³)", "note": "It takes the site Zn 4a, beside 6 O. Another site or form lies close, and the other methods might prefer it.", "r²SCAN": 0.0, "TASK": 0.0, "LAK": 0.0}, {"member": "6.25% of the Zn sites (1.5×10²¹ cm⁻³)", "note": "It takes the site Zn 4a, beside 6 O. Another site or form lies close, and the other methods might prefer it.", "HSE06": -3.0, "r²SCAN": 0.0, "TASK": -1.0, "LAK": 0.0}, {"member": "12.5% of the Zn sites (3.1×10²¹ cm⁻³)", "note": "It takes the site Zn 4c, beside 4 O. Another site or form lies close, and the other methods might prefer it. In HSE06, r²SCAN, TASK and LAK its effect on the Fermi level is uncertain.", "HSE06": -6.0, "r²SCAN": -1.0, "TASK": -4.0, "LAK": 0.0}], "agreement": {"margin": 8.0, "all methods": {"on_each_member's_sign": {"agree": 0, "disagree": 0, "too_close_to_tell": 3}, "on_each_pair's_order": {"agree": 0, "disagree": 0, "too_close_to_tell": 3}}, "TASK against r²SCAN": {"on_each_member's_sign": {"agree": 0, "disagree": 0, "too_close_to_tell": 3}, "on_each_pair's_order": {"agree": 0, "disagree": 0, "too_close_to_tell": 3}, "mean_difference": -1.33, "mean_absolute_difference_as_percent_of_the_mean_size": null, "mean_absolute_difference_in_changes_between_members_as_percent_of_their_mean_size": null}, "LAK against r²SCAN": {"on_each_member's_sign": {"agree": 0, "disagree": 0, "too_close_to_tell": 3}, "on_each_pair's_order": {"agree": 0, "disagree": 0, "too_close_to_tell": 3}, "mean_difference": 0.333, "mean_absolute_difference_as_percent_of_the_mean_size": null, "mean_absolute_difference_in_changes_between_members_as_percent_of_their_mean_size": null}, "HSE06 against r²SCAN": {"on_each_member's_sign": {"agree": 0, "disagree": 0, "too_close_to_tell": 2}, "on_each_pair's_order": {"agree": 0, "disagree": 0, "too_close_to_tell": 1}, "mean_difference": -4.0, "mean_absolute_difference_as_percent_of_the_mean_size": null, "mean_absolute_difference_in_changes_between_members_as_percent_of_their_mean_size": null}}}, {"quantity": "the rise of the vertical absorption edge with electrons, at the undoped lattice, in eV", "methods_and_checks": ["Plane-wave PAW calculations in VASP 6.6.1 (our patched build) of ordered supercells with the undoped lattice, on r²SCAN's structures (with rVV10 in a layered host), with no spin–orbit coupling. Our own script unfolds their bands onto the host's. None of these functionals has the carriers' dynamical screening, which narrows a real doped crystal's gap, and only the hybrid has part of their exchange. The rise of the absorption edge, or of the Fermi level over the valence edge, missed our check: for 10 donors in oxides and GaN, HSE06's was always above the measured one, by a median of 0.24 eV, or 82%, and the meta-GGAs' by 0.23 to 0.29 eV. It had the right order in 39 of the 41 pairs of one lab's samples that differ by over 0.05 eV."], "members": [{"member": "3.12% of the Zn sites (7.7×10²⁰ cm⁻³)", "note": "It takes the site Zn 4a, beside 6 O. Another site or form lies close, and the other methods might prefer it.", "r²SCAN": 0.913, "TASK": 0.808, "LAK": 0.895}, {"member": "6.25% of the Zn sites (1.5×10²¹ cm⁻³)", "note": "It takes the site Zn 4a, beside 6 O. Another site or form lies close, and the other methods might prefer it.", "HSE06": 1.229, "r²SCAN": 1.32, "TASK": 1.186, "LAK": 1.308}, {"member": "12.5% of the Zn sites (3.1×10²¹ cm⁻³)", "note": "It takes the site Zn 4c, beside 4 O. Another site or form lies close, and the other methods might prefer it. In HSE06, r²SCAN, TASK and LAK its effect on the Fermi level is uncertain.", "HSE06": 1.475, "r²SCAN": 1.604, "TASK": 1.419, "LAK": 1.594}], "agreement": {"margin": 0.03, "all methods": {"on_each_member's_sign": {"agree": 3, "disagree": 0}, "on_each_pair's_order": {"agree": 3, "disagree": 0}}, "TASK against r²SCAN": {"on_each_member's_sign": {"agree": 3, "disagree": 0}, "on_each_pair's_order": {"agree": 3, "disagree": 0}, "mean_difference": -0.141, "mean_absolute_difference_as_percent_of_the_mean_size": 11.1, "mean_absolute_difference_in_changes_between_members_as_percent_of_their_mean_size": 11.6}, "LAK against r²SCAN": {"on_each_member's_sign": {"agree": 3, "disagree": 0}, "on_each_pair's_order": {"agree": 3, "disagree": 0}, "mean_difference": -0.0133, "mean_absolute_difference_as_percent_of_the_mean_size": 1.0, "mean_absolute_difference_in_changes_between_members_as_percent_of_their_mean_size": 1.2}, "HSE06 against r²SCAN": {"on_each_member's_sign": {"agree": 2, "disagree": 0}, "on_each_pair's_order": {"agree": 1, "disagree": 0}, "mean_difference": -0.11, "mean_absolute_difference_as_percent_of_the_mean_size": 7.5, "mean_absolute_difference_in_changes_between_members_as_percent_of_their_mean_size": 13.4}}}, {"quantity": "the lattice's mean linear strain over the dopants' density, in Å³", "methods_and_checks": ["r²SCAN in VASP 6.6.1 (our patched build): the stress of an ordered supercell, relaxed at the undoped lattice, over the host's stiffness. Against measured lattices, for 17 dopants in Si, Ge, diamond, GaAs, GaSb and two oxides, the median error in the strain over the dopants' density was 0.25 Å³, or 9%, with every sign right, which passed our check. In those oxides, Nb's in SrTiO₃ was 1% too large, and Sn's in In₂O₃ 37% too small. It has no layered host."], "members": [{"member": "3.12% of the Zn sites (7.7×10²⁰ cm⁻³)", "note": "It takes the site Zn 4a, beside 6 O. Another site or form lies close, and the other methods might prefer it.", "r²SCAN": 3.94}, {"member": "6.25% of the Zn sites (1.5×10²¹ cm⁻³)", "note": "It takes the site Zn 4a, beside 6 O. Another site or form lies close, and the other methods might prefer it.", "r²SCAN": 3.92}, {"member": "12.5% of the Zn sites (3.1×10²¹ cm⁻³)", "note": "It takes the site Zn 4c, beside 4 O. Another site or form lies close, and the other methods might prefer it. In HSE06, r²SCAN, TASK and LAK its effect on the Fermi level is uncertain.", "r²SCAN": 3.69}]}]}